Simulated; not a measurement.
{"formula": "Tb3Fe5O12", "space_group": "Ia-3d", "property": "relaxed structure and ground state", "method": {"name": "r²SCAN", "program": "VASP 6.6.1", "in_general": "The crystal is relaxed with density functional theory in VASP, a plane-wave PAW code, using r²SCAN, a meta-GGA functional, with spin. DFT starts from a learned potential's guess (PET-MAD or PET-OMat) where that lies near the starting structure, and from the starting structure too where the guess goes far. A few collinear magnetic orders are tried wherever a moment survives, and the relaxation keeps the starting symmetry unless such an order lowers it. All this is at 0 K, for perfectly ordered crystals, without zero-point energy, spin–orbit coupling, a Hubbard U or long-range dispersion forces. VASP gives the energies, forces and stresses, and our own optimiser moves the atoms and the cell, with the stress corrected for the finite cutoff.", "caveats": ["Holding 4f in the core leaves false steps in formation energy. Beyond La's own error against measurement, our sesquioxides in plain r²SCAN are bound too weakly by 0.4 eV for each Pr, 0.2 for Nd and 0.1 for Sm, Gd or Lu, and too strongly by 0.1 for Tb to Er and 0.25 for Tm.", "The steps are smaller in halides and alloys. The energy above competing phases mostly cancels these steps. A frozen 4f shell overstates the lanthanides' contraction. In our r²SCAN tests against measured cells, insulators' volumes were typically 2% too large with Pr or Nd and 1 to 2% too small with Dy to Tm, against 0.5% too large with Y, La or Lu.", "Tb's filled 4f level can really lie above the anions' bands, and narrow the gap greatly. Tb₂O₃'s measured optical gap is 3.8 eV (quoted by Gillen et al., arXiv:1208.0503), while in our test HSE06 gave 5.1 with that shell frozen.", "Our PAW files hold the 4f electrons of Tb in the core, as those of a trivalent ion, so its 4f moments and levels are left out unless a method treats that shell by name."]}, "notes": ["Tb is calculated as trivalent, with its 4f electrons held in the core, so their moment and levels are left out."], "structure": {"cell": {"a": 12.372}, "sites": [["Tb", "24c", 0.125, 0, 0.25], ["Fe", "16a", 0, 0, 0], ["Fe", "24d", 0.375, 0, 0.25], ["O", "96h", 0.0276, 0.0563, 0.6502]], "relaxed_in": "r²SCAN", "starting_structure": "a measured one from the Crystallography Open Database", "before_relaxation": {"space_group": "Ia-3d", "cell": {"a": 12.435}, "sites": [["Tb", "24c", 0.125, 0, 0.25], ["Fe", "16a", 0, 0, 0], ["Fe", "24d", 0.375, 0, 0.25], ["O", "96h", 0.0271, 0.0562, 0.6495]]}}, "values": {"volume_Å3_per_atom": 11.83, "density_g_per_cm3": 6.65, "band_gap_eV": 1.49, "least_direct_gap_eV": 1.63, "magnetic_order_without_4f_moments": "ferrimagnetic", "net_spin_moment_without_4f_moments_μB_per_formula_unit": 5.0, "largest_atomic_spin_moment_without_4f_moments_μB": 3.83}, "measured": ["Measured at an unlisted temperature: a = 12.435 Å (Izvestiya Akademii Nauk SSSR, Neorganicheskie Materialy 9, 809, 1973; COD 1525935). The relaxed volume is 1.5% smaller. In the measured cell, the relaxed fractional coordinates put every atom within 0.02 Å of its measured place."], "notes_on_the_results": {"notes": ["Relaxed Tb₃Fe₅O₁₂: space group Ia-3d, 80 atoms in the primitive cell, 11.83 Å³ per atom, 6.65 g/cm³", "Neighbours: Tb has 8 O (4 at 2.36 and 4 at 2.44 Å). Fe1 has 6 O at 2.01 Å [FeO₆ octahedron, angles 84 to 96°]. Fe2 has 4 O at 1.86 Å [FeO₄ tetrahedron, angles 99 to 115°]. O has 2 Fe at 1.86 and 2.01 Å (126° apart) and 2 Tb at 2.36 and 2.44 Å. The shortest Tb–Fe distance is 3.09 Å, Fe–Fe 3.46 Å and Tb–Tb 3.79 Å.", "Formation energy: −2.567 eV per atom, from hcp Tb (space group P6_3/mmc; taken without spin, though weak 5d moments would lower it by about 20 meV per atom), ferromagnetic bcc Fe (space group Im-3m) and O₂ molecules.", "Holding 4f in the core leaves false steps in formation energy. Beyond La's own error against measurement, our sesquioxides in plain r²SCAN are bound too weakly by 0.4 eV for each Pr, 0.2 for Nd and 0.1 for Sm, Gd or Lu, and too strongly by 0.1 for Tb to Er and 0.25 for Tm. The steps are smaller in halides and alloys. The energy above competing phases mostly cancels these steps. A frozen 4f shell overstates the lanthanides' contraction. In our r²SCAN tests against measured cells, insulators' volumes were typically 2% too large with Pr or Nd and 1 to 2% too small with Dy to Tm, against 0.5% too large with Y, La or Lu. Tb's filled 4f level can really lie above the anions' bands, and narrow the gap greatly. Tb₂O₃'s measured optical gap is 3.8 eV (quoted by Gillen et al., arXiv:1208.0503), while in our test HSE06 gave 5.1 with that shell frozen.", "Magnetism: undecided, since a doubled cell would be over our limit of 80 atoms, and so no order that alternates from cell to cell was tried. The results here are for the lowest order that was found without doubling the cell, which is ferrimagnetic, with a net moment of 5.00 μB per formula unit (μ₀M = 0.246 T). Spins are opposed in all of the Fe1–Fe2 pairs at 3.46 Å and in none of the Fe2–Fe2 pairs at 3.79 Å. The moments within atomic spheres, whose radii are about 0.4 of each atom's shortest bond and so grow with it, are Fe1 −3.83, Fe2 3.56, O 0.08 μB. Tb's 4f moment is left out, since its 4f electrons are held in the core.", "This is the lowest state found from four collinear starts. On the structure relaxed from parallel spins, rougher runs with fewer k-points give the states these energies in meV per Fe, by the share of Fe1–Fe2 pairs that are opposed: this order (all at 3.47 Å), −267; half at 3.47 Å, −149; parallel, 0; no moments, +1880. With each relaxed and with the full k-points, this state lies 280 meV per Fe below parallel spins. In the list, the state at +1880 is a metal.", "Band gap (r²SCAN): 1.49 eV, from the top of the valence bands at Γ in the majority spin to the bottom of the conduction bands at Γ in the other. The least direct gap within one spin is 1.63 eV, at Γ."]}, "run_times": {"this_calculation": ["The learned potential PET-OMat, first guess at the structure, which DFT may not use (80 atoms): 15 s on 4 vCPUs (AMD EPYC).", "VASP, r²SCAN single point, 9 runs (80 atoms): from 26 min (2×2×2 k-mesh, spin-polarised, light settings) to 96 min (32 k-points, spin-polarised) on 16 vCPUs, summing to 7.9 h.", "The learned potential PET-OMat, finite-difference Hessian to precondition DFT's relaxation, 2 runs (80 atoms): 11 to 12 s each on 4 vCPUs (AMD EPYC).", "VASP, r²SCAN relaxation (80 atoms, 3×3×3 k-mesh, spin-polarised, 7 steps): 3.0 h on 32 vCPUs (AMD EPYC).", "VASP, r²SCAN relaxation (80 atoms, 2×2×2 k-mesh, spin-polarised, 3 steps): 2.3 h on 16 vCPUs (AMD EPYC).", "VASP, r²SCAN single point with band energies (80 atoms, 3×3×3 k-mesh, bands at 10 k-points, spin-polarised): 3.4 h on 16 vCPUs (AMD EPYC).", "Together these used 316 vCPU-hours."]}}